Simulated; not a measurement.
{"formula": "Mg4Ir7P6", "space_group": "Im-3m", "property": "Mössbauer parameters", "of": {"nucleus": "193Ir"}, "method": {"name": "r²SCAN", "program": "dft", "known_error": "These runs use's own PAW data, which differ from the ground state's."}, "notes": ["Spin–orbit coupling is left out, which can move the gradients at and beside Ir. In our tests it moved some heavy elements' by next to nothing, and Bi's in Bi₂Se₃ by over half."], "structure": {"cell": {"a": 7.884}, "sites": [["Mg", "8c", 0.25, 0.25, 0.25], ["Ir", "2a", 0, 0, 0], ["Ir", "12d", 0.25, 0, 0.5], ["P", "12e", 0.3197, 0, 0]], "relaxed_in": "r²SCAN", "starting_structure": "a calculated one from the Open Quantum Materials Database"}, "values": {"sites": {"Ir1": {"isomer_shift_mm_per_s": -0.72, "quadrupole_splitting_mm_per_s": 0}, "Ir2": {"isomer_shift_mm_per_s": -0.64, "quadrupole_splitting_mm_per_s": 1.19, "Vzz_1e21_V_per_m2": 7.73, "asymmetry": 0, "Vzz_axis": "along ⟨100⟩"}}, "mean_isomer_shift_mm_per_s": -0.65}, "ground_state": {"method": "r²SCAN", "program": "dft", "energy_above_hull_meV_per_atom": 0, "magnetic_order": "none"}, "notes_on_the_results": {"notes": ["The parameters are for atoms at rest. Velocities are for the γ ray of 73 keV. The splitting has the sign of eQVzz, for the ground level's tabulated quadrupole moment Q of +751 mb (Stone, IAEA, INDC(NDS)-0833, 2021). A site's number counts its element's sites in the structure's order.", "By Löwdin's projections in the DFT code, Ir1's d orbitals hold 8.04 electrons; Ir2's d orbitals hold 8.24 electrons, and dxy + dx²−y² − (dxz + dyz)/2 − dz² is +0.33, with z along the axis of Vzz. These counts move charge from anions to cations, so they compare only between sites with like neighbours, and to about 0.03 electron. A positive imbalance makes Vzz more positive, but uneven p orbitals, which aren't counted, often outweigh it.", "The isomer shift is against Ir metal, from the density at the nucleus by a straight line that is fitted to the measured shifts of 7 sites. So few sites make the known error itself unsure, and five of them are complex ions, which we calculated in salts of our own choice."]}, "run_times": {"this_property": ["r²SCAN single point with electric field gradients (17 atoms, 10×10×10 k-mesh): 62 s on 4 vCPUs (Intel Xeon).", "r²SCAN single point with electric field gradients on a coarser k-mesh as a check (17 atoms, 8×8×8 k-mesh): 62 s on 4 vCPUs (Intel Xeon).", "r²SCAN single point (17 atoms, 8×8×8 k-mesh): 25 s on 4 vCPUs (AMD EPYC).", "Together these used 9.9 vCPU-minutes."]}}